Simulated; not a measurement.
{"formula": "Hf2Pd2AlSb", "space_group": "I-42d", "property": "electric field gradients and quadrupole couplings", "method": {"name": "r²SCAN", "program": "dft", "known_error": "In our tests on 74 crystals, 83 quadrupole couplings of various elements lay typically 10% from the measured ones, and within 25% four times in five, though small ones can be far off."}, "notes": ["The gradients are for atoms at rest. Vzz is the tensor's principal value of largest size. A coupling is the size of eQVzz/h, for the isotope's tabulated quadrupole moment Q (Stone, IAEA, INDC(NDS)-0833, 2021).", "Spin–orbit coupling is left out, which can move the gradients at and beside Hf and Sb. In our tests it moved some heavy elements' by next to nothing, and Bi's in Bi₂Se₃ by over half.", "The remaining notes are on the crystal's structure and ground state.", "In an intermetallic compound, boride, carbide or silicide of a transition metal, the gap in r²SCAN can be too wide as well as too narrow."], "caution": "Some of these results are doubtful; see the notes after them.", "structure": {"cell": {"a": 6.245, "c": 12.492}, "sites": [["Hf", "8c", 0, 0, 0.2449], ["Pd", "8d", 0.2425, 0.25, 0.125], ["Al", "4a", 0, 0, 0], ["Sb", "4b", 0, 0, 0.5]], "relaxed_in": "r²SCAN", "starting_structure": "a calculated one from the Open Quantum Materials Database"}, "values": {"sites": {"Hf": {"Vzz_1e21_V_per_m2": -9.98, "asymmetry": 0.94, "isotope": "177Hf", "quadrupole_coupling_size_MHz": 813, "highest_NQR_line_MHz": 158}, "Pd": {"Vzz_1e21_V_per_m2": null}, "Al": {"Vzz_1e21_V_per_m2": -0.25, "asymmetry": 0.0, "isotope": "27Al", "quadrupole_coupling_size_MHz": 0.895, "highest_NQR_line_MHz": 0.269}, "Sb": {"Vzz_1e21_V_per_m2": 1.87, "asymmetry": 0.0, "Vzz_axis": "along c", "isotope": "121Sb", "quadrupole_coupling_size_MHz": 24.6, "highest_NQR_line_MHz": 7.37}}}, "ground_state": {"method": "r²SCAN", "program": "dft", "energy_above_hull_meV_per_atom": 0, "magnetic_order": "none"}, "notes_on_the_results": {"notes": ["In 10²¹ V/m², Vzz comes out as −8.92 (asymmetry 0.84) at Pd. That isn't given as a value, since it's what is left of large parts that cancel, on which our codes have disagreed.", "By Löwdin's projections, Sb's p orbital along the axis of Vzz holds 1.24 electrons, and the two across it 1.25 each on average. These counts move charge from anions to cations, so they compare only between sites with like neighbours, and to about 0.03 electron. In our tests an imbalance of under 0.2 electron followed the gradient poorly.", "Where the asymmetry is near 1, Vzz's sign and axis say little."]}, "run_times": {"this_property": ["r²SCAN single point with electric field gradients (12 atoms, 147 k-points): 25 s on 4 vCPUs (AMD EPYC).", "r²SCAN single point (12 atoms, 147 k-points): 31 s on 4 vCPUs (AMD EPYC).", "Together these used 3.7 vCPU-minutes."]}}